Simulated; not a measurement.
{"property": "core-level binding energies and their shifts (XPS)", "surface": "α-cristobalite SiO₂(101) with 4.9 single silanols per nm²", "species": "What this step leaves on the surface.", "step": "First ligand exchange, on α-cristobalite SiO₂(101) with 4.9 single silanols per nm²: SiMe₃Cl binds at O–H and loses Me as CH₄", "equation": "O–H* + SiMe₃Cl → O–SiMe₂Cl* + CH₄", "notation": "A star marks what is bound to the surface. Me is methyl.", "molecules": ["SiMe₃Cl, chlorotrimethylsilane", "CH₄, methane"], "structure_from": "r²SCAN+rVV10 in our DFT code relaxed it, after a search with a learned potential. In that functional the step's energy is -1.64 eV, where a negative one is downhill. That doesn't show that the step occurs, and the product may have lower forms.", "series": ["Core levels after a step on several surfaces: SiMe₃Cl binds at X–H and loses Me as CH₄, changing the surface", "Core levels after a step on α-cristobalite SiO₂(101) with 4.9 single silanols per nm²: SiClL₃ binds at O–H and loses L as HL, changing the ligand L", "Core levels after a step on α-cristobalite SiO₂(101) with 4.9 single silanols per nm²: a precursor of Si binds at O–H and loses Me as CH₄, changing the rest of the precursor", "Core levels after a step on α-cristobalite SiO₂(101) with 4.9 single silanols per nm²: SiMe₃Cl binds at O–H and loses L as HL, changing which ligand L reacts"], "slab": "The slab was cut from the bulk crystal, with two sheets of tetrahedra. Its lowest layers are held at the bulk's places, and their cut bonds are capped with H. Its top was annealed with the learned potential PET-MAD-S 1.6, and r²SCAN+rVV10 then chose among several forms. Here its cell has 64 O, 33 Si, 21 H, 2 C and Cl in all, on 1.63 nm², which makes 0.61 of the added species per nm².", "definition": "A binding energy is the energy that takes one electron out of that atom's core shell, with the other electrons relaxed and the nuclei held, as in the main line of an X-ray photoelectron spectrum (XPS). It counts from the clean face's vacuum level, with the substrate's own lines held where they are on the clean face, as spectra are aligned in practice. A measured spectrum counts from the sample's Fermi level, and so lies several eV lower, so it's the distances between the lines here, the substrate's included, that compare with one. A shift is this line less the other, so that a positive one is a higher binding energy. Its initial-state part is the change in the depth of the shell's Kohn–Sham level without a hole, and its final-state part is the rest, which is negative where the hole is better screened. Satellites, multiplets and vibrations are left out.", "method": "Plane-wave PAW DFT in VASP 6.6.1, in r²SCAN, HSE06 and PBEsol, all on that one structure, with a cutoff of 450 eV, real-space projectors, Gaussian smearing of 0.05 eV, the Γ point, and the Coulomb kernel cut off across the vacuum. The PAW files are O, Si_GW, H, C and Cl_GW. Each energy is the difference of two self-consistent total energies, with and without the hole (ΔSCF). The hole is spherical and has no spin, and the rest of the core is frozen. The runs have no spin. The electron leaves the slab. Our own classical correction turns the thin slab, with a hole in every cell, into a thick solid with one hole. It treats the hole as a charge in a layered dielectric (after Komsa and Pasquarello, Phys. Rev. Lett. 110, 095505, 2013), whose permittivity is the slab's own answer to a field in r²SCAN. With a hole the bands' fillings are held, with few or no empty bands, so VASP's warnings of too few bands and of their order are expected. The energy is minimised until a step gains under 3 meV, or for at most 16 steps (twice, if those still gain over 30), in PBEsol from the ground state's orbitals, and then in each other functional from the last one's. That aims at the state which grows out of the ground state, though where the hole pulls an empty level down, electrons can drift into it. Charges are Bader's, from critic2, and count the hole's own. They're only a rough guide to a shift, since a hole makes its atom's basin swell, and the border between two atoms of one element moves easily. So a species' gain of Bader electrons overstates what the hole draws from the slab, most of all where its atom is bonded to the surface. A bond here is a distance within about 0.4 Å of the sum of two covalent radii. For H that is 0.3 Å, so a line's fragment may be named without an H that bridges to the surface.", "scale": "The calculation gives only differences, so each functional is made to match one measured line of each element, which no shift depends on: Si 2p3/2 at 107.1 eV in SiH4 gas (our estimate from the 107.3 eV that Ozaki et al., 2016 give for Si 2p, which we take for the doublet's centre); Cl 2p3/2 at 207.39 eV in HCl gas (as given by Beach, 1985); C 1s at 290.84 eV in CH4 gas (as given by Wang and Chong, 2025); O 1s at 539.9 eV in H2O gas (as given by Ozaki et al., 2016).", "known_errors": "Our lab check was on OH, water and small molecules on oxides, half of them on TiO₂. r²SCAN missed 14 measured shifts between two lines of one element in one sample by 0.30 eV on average, or 11% of their mean size (HSE06 by 0.31 eV and PBEsol by 0.29 eV), and by 1.1 at most, and had the right sign in 14 of the 14 of 0.2 eV or more. It missed 4 distances between lines of unlike elements by 0.34 eV on average, or 0.16% (HSE06 by 0.26 eV and PBEsol by 0.53 eV), and by 0.5 at most. That met our own marks. It had no case like this one, with such a species on this sort of substrate, so these values' errors may be larger. On the molecules by which we chose the PAW files, r²SCAN's shifts differed on average from those of all-electron PySCF, whose whole core relaxes, by 0.18 eV for Si (7%; 6 molecules; 0.11 eV in the final-state part alone), 0.09 eV for Cl (3%; 7 molecules; 0.03 eV in the final-state part alone), 0.05 eV for C (1%; 10 molecules; 0.03 eV in the final-state part alone) and 0.03 eV for O (2%; 8 molecules; 0.05 eV in the final-state part alone). In tests on a few insulators and semiconductors, a line moved by 0.03 eV on average and 0.16 at most with the holes twice as far apart, at the same coverage (21 holes, in PBEsol); by 0.03 eV on average and 0.10 at most with a thicker slab (9 holes, in PBEsol); by 0.01 eV on average and 0.08 at most with a finer k-mesh (15 holes, in PBEsol); by 0.03 eV on average and 0.13 at most with a cutoff of 600 eV and exact projectors (9 holes, in r²SCAN). Between our thin slabs of one compound, the distance of the substrate's own lines from each other varies by up to about 0.4 eV (0.7 in SrTiO₃). No shift of a surface species from a free molecule was checked against measurements, and such a one also has the error of the face's vacuum level. The lines are for this coverage, and include the field of the species in the other cells. In three PBEsol tests outside metals, a quarter of the coverage moved a line by 0.14 to 0.37 eV, or 14 to 27% of the species' change to the vacuum level. A line also depends on its structure: bonds 0.02 Å shorter moved one molecule's Hf 4f by 0.22 eV.", "doubts_on_the_structure": ["Each line's atom is described by its bonds in the structure that was used."], "substrate": {"about": "Its own lines are of a hole on one atom near the clean slab's middle, which is only 4 Å under its outermost atoms, moved by their initial-state shifts to the mean of that element's atoms there.", "binding_energy_eV": {"Si 2p3/2": {"r²SCAN": 108.64, "HSE06": 108.69, "PBEsol": 108.4}, "O 1s": {"r²SCAN": 537.97, "HSE06": 537.95, "PBEsol": 537.94}}, "electronic_permittivity_in_the_slab's_middle_in_r²SCAN": 2.2, "change_of_the_vacuum_level_from_the_clean_face's_in_r²SCAN_eV": -0.32}, "lines": [{"line": "Si 2p3/2", "atom": "Si1", "which_is": "Si in C2H6ClSi, bonded to 2 C and Cl, and to O of the surface", "atoms_like_it_with_itself": 1, "bond_lengths_ang": {"C": [1.84, 1.84], "Cl": [2.11], "surface O": [1.63]}, "height_over_the_clean_face's_outermost_heavy_atom_ang": 1.2, "binding_energy_eV": {"r²SCAN": 107.83, "HSE06": 107.87, "PBEsol": 107.71}, "shifts": [{"from": "the substrate's own line", "eV": {"r²SCAN": -0.82, "HSE06": -0.82, "PBEsol": -0.69}, "initial-state_part_in_r²SCAN_eV": -0.55, "final-state_part_in_r²SCAN_eV": -0.27}, {"from": "free SiMe3Cl's Si bonded to 3 C and Cl", "eV": {"r²SCAN": 0.91, "HSE06": 0.93, "PBEsol": 0.81}, "initial-state_part_in_r²SCAN_eV": 1.39, "final-state_part_in_r²SCAN_eV": -0.48}], "in_r²SCAN": {"bader_charge_without_and_with_the_hole_e": [2.92, 2.29], "species'_gain_of_bader_electrons_with_the_hole": 0.21, "correction_for_the_hole's_images_already_included_eV": 2.21}}, {"line": "Cl 2p3/2", "atom": "Cl2", "which_is": "Cl in C2H6ClSi, bonded to Si", "atoms_like_it_with_itself": 1, "bond_lengths_ang": {"Si": [2.11]}, "hydrogen_bonds": ["accepted from O, 2.42 Å from the H", "accepted from O, 2.42 Å from the H"], "height_over_the_clean_face's_outermost_heavy_atom_ang": 2.0, "binding_energy_eV": {"r²SCAN": 205.89, "HSE06": 205.88, "PBEsol": 205.87}, "shifts": [{"from": "free SiMe3Cl's Cl bonded to Si", "eV": {"r²SCAN": 0.57, "HSE06": 0.58, "PBEsol": 0.55}, "initial-state_part_in_r²SCAN_eV": 1.27, "final-state_part_in_r²SCAN_eV": -0.7}], "in_r²SCAN": {"bader_charge_without_and_with_the_hole_e": [-0.76, 0.02], "species'_gain_of_bader_electrons_with_the_hole": 0.1, "correction_for_the_hole's_images_already_included_eV": 2.24}}, {"line": "C 1s", "atom": "C3", "which_is": "C in C2H6ClSi, bonded to 3 H and Si", "atoms_like_it_with_itself": 2, "bond_lengths_ang": {"H": [1.09, 1.09, 1.09], "Si": [1.84]}, "height_over_the_clean_face's_outermost_heavy_atom_ang": 1.6, "binding_energy_eV": {"r²SCAN": 290.02, "HSE06": 290.06, "PBEsol": 290.04}, "shifts": [{"from": "free SiMe3Cl's C bonded to 3 H and Si", "eV": {"r²SCAN": -0.12, "HSE06": -0.11, "PBEsol": -0.15}, "initial-state_part_in_r²SCAN_eV": 0.51, "final-state_part_in_r²SCAN_eV": -0.63}], "in_r²SCAN": {"bader_charge_without_and_with_the_hole_e": [-0.81, -1.45], "species'_gain_of_bader_electrons_with_the_hole": 0.08, "range_of_the_like_atoms'_initial-state_shifts_from_this_one_eV": [0.0, 0.15], "correction_for_the_hole's_images_already_included_eV": 2.23}}, {"line": "O 1s", "atom": "O4", "which_is": "surface O bonded to Si, and to Si of the species", "atoms_like_it_with_itself": 1, "bond_lengths_ang": {"Si": [1.61], "species Si": [1.63]}, "height_over_the_clean_face's_outermost_heavy_atom_ang": -0.4, "binding_energy_eV": {"r²SCAN": 537.96, "HSE06": 537.92, "PBEsol": 537.94}, "shifts": [{"from": "the substrate's own line", "eV": {"r²SCAN": -0.01, "HSE06": -0.03, "PBEsol": 0.0}, "initial-state_part_in_r²SCAN_eV": 0.09, "final-state_part_in_r²SCAN_eV": -0.1}], "in_r²SCAN": {"bader_charge_without_and_with_the_hole_e": [-1.64, -0.92], "correction_for_the_hole's_images_already_included_eV": 2.07}}], "agreement_of_the_functionals": {"shifts_whose_sign_they_agree_on": 4, "shifts_whose_sign_they_disagree_on": 0, "other_shifts_within_0.1_eV_of_zero_in_one_or_more": 1, "their_mean_span": "0.07 eV, or 14% of the shifts' mean size"}, "clean_face's_top_atoms'_binding_energies_in_r²SCAN_eV": ["O bonded to H and Si, 0.3 Å deep: 538.52", "Si bonded to 4 O, 1.4 Å deep: 108.74", "O bonded to 2 Si, 1.3 Å deep: 538.13", "Si bonded to 4 O, 1.8 Å deep: 108.64", "O bonded to 2 Si, 1.9 Å deep: 538.04", "Si bonded to 4 O, 2.3 Å deep: 108.73", "O bonded to 2 Si, 2.9 Å deep: 537.98", "Si bonded to 4 O, 2.9 Å deep: 108.63"], "structure": {"about": "In Å, with z along the outward normal. The atoms with lines are numbered, and the rest of the species and the slab's nearest atoms follow.", "cell_ang": [[12.857, 0.0, 0.0], [-2.052, 12.692, 0.0], [0.0, 0.0, 22.0]], "atoms": ["Si1 0.00 0.00 0.00", "Cl2 1.11 1.60 0.80", "C3 0.90 -1.56 0.37", "O4 -0.02 0.31 -1.60", "H 0.34 -2.41 -0.04", "H 1.89 -1.57 -0.10", "H 1.01 -1.72 1.44", "C -1.71 0.13 0.68", "H -2.34 -0.64 0.23", "H -1.73 0.01 1.76", "H -2.15 1.10 0.43", "Si -0.10 -0.35 -3.07", "H 3.09 1.04 -0.47", "H 0.23 3.28 -0.70", "O 0.49 0.73 -4.11", "O 0.75 -1.72 -3.10", "O -1.62 -0.76 -3.43", "O 3.72 -2.92 -1.47", "O 3.62 0.61 -1.16", "H -2.56 3.53 -1.24", "H 4.56 -2.59 -1.15", "O -0.40 -4.07 -2.55", "O -4.09 -0.90 -2.54", "Si 1.27 2.15 -4.08", "O -0.37 3.88 -1.16", "O 2.44 2.17 -2.96", "O -3.49 3.52 -1.54", "O -2.94 1.44 -3.11", "Si 0.64 -3.28 -3.51"]}, "run_times": ["the ground state of a slab in VASP, in PBEsol and then r²SCAN and then HSE06, with its answer to a field (121 atoms): 1,441 s on 16 vCPUs (AMD EPYC).", "a core hole of a slab in VASP, in PBEsol and then r²SCAN and then HSE06, 4 runs (121 atoms): 628 to 1,124 s each on 16 vCPUs (AMD EPYC)."]}